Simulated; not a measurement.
{"formula": "Ca5SeS4", "space_group": "C2/m", "property": "point defect", "of": {"defect": "F on S's site", "site": ["S", "4i", 0.4006, 0, 0.0993]}, "method": {"name": "HSE06 supercell at one k-point, with the atoms held where r²SCAN left them after a search in PBEsol, and corrected for its size", "program": "VASP 6.6.1, with our DFT code for the band gap and the permittivities, and pydefect 0.10.1 for the correction"}, "notes": ["Charges from +1 to −1 were calculated, in a supercell of 50 atoms whose images lie 10.0 Å apart. There, at one mean-value k-point, away from Γ, VASP relaxed eleven defect structures with PBEsol, and then, with r²SCAN, the best at each charge that the defect held. A relaxation stops, often at its first step in the second functional, once it is predicted to gain under 4 meV more in the first or 8 meV in the second, and that gain is counted. One that runs out of steps may have up to 50 meV left. The size correction (after Kumagai and Oba) uses a static permittivity of 10.9 to 11.0 by axis. Of two sites it is on the one that is lowest at a charge of +1, by 0.00 eV in PBEsol. Its other charges were started only there, and on another site its levels may differ.", "Only the nearest neighbours are listed, so longer bonds may be left out.", "The remaining notes are on the crystal's structure and ground state.", "The gap in r²SCAN is typically 20 to 30% too narrow, by our tests."], "caution": "Some of these results are doubtful; see the notes after them.", "values": {"host_band_gap_eV": 3.23, "stable_charges": [1, 0], "transition_levels": [{"charges": "+1/0", "above_valence_band_eV": 3.18, "below_conduction_band_eV": 0.05, "kind": "shallow donor"}]}, "structure": {"cell": {"a": 13.471, "b": 4.06, "c": 9.952, "beta": 119.5}, "sites": [["Ca", "2a", 0, 0, 0], ["Ca", "4i", 0.2022, 0, 0.805], ["Ca", "4i", 0.3968, 0, 0.6038], ["Se", "2c", 0, 0, 0.5], ["S", "4i", 0.2004, 0, 0.298], ["S", "4i", 0.4006, 0, 0.0993]], "relaxed_in": "r²SCAN", "starting_structure": "a calculated one from the Alexandria database"}, "ground_state": {"method": "r²SCAN", "program": "our DFT code", "energy_above_hull_meV_per_atom": 6, "magnetic_order": "none"}, "notes_on_the_results": {"notes": ["VASP then ran HSE06 on two of the defect's structures and on the perfect cell, with the atoms held. Those are the states that were stable in r²SCAN or might become so, and the hybrid hasn't tested any other charge. The valence-band top is the perfect cell's highest level, moved by r²SCAN's step from its k-point to the true top, and the gap of 3.2 eV is HSE06's by our DFT code.", "As the Fermi level rises through the gap, the defect's charge goes from +1 to 0. (+1/0) is shallow: no deeper state of its electron was found, and a hydrogen-like model with a calculated band mass of 0.42 free-electron masses binds it by roughly 0.048 eV. No negative state was found to be stable in the gap.", "Counting from the valence-band top, the study from r²SCAN's energies, in the same gap, has (+1/0) shallow, about 0.048 eV from the conduction-band bottom by a hydrogen-like model.", "At a charge of +1, it has 3 Ca at 2.38 to 2.52 Å, where S had 6 Ca at 2.83 to 2.87 Å (of which 3 Ca are now 3.45 to 3.53 Å away), and lies 0.7 Å off the site.", "In HSE06 some of the charge is in a band at a charge of 0, so that state is left out.", "At a charge of −1 the extra electrons spread widely from each of the search's usual starting structures that settled in PBEsol, whose conduction band lies too low. So four distorted starting structures were relaxed again at a k-point where that band lies 0.67 eV higher. None gave a settled structure with those electrons localised in the gap. A DX centre isn't ruled out.", "These further numbers aren't settled. A state at a charge of 0 isn't counted, since some of the charge is in a band. If it is counted, then by HSE06's own states, at +1 and 0, (+1/0) lies 0.07 eV inside the conduction band. The energy of so spread an electron depends on the cell. At its one k-point, the perfect crystal's lowest empty level lies 0.30 eV above the conduction-band bottom, and the electron gains up to 0.11 eV by exchange with itself.", "A shallow level's depth isn't the hybrid's own, since the model takes its mass and permittivity from the study in r²SCAN. HSE06 often makes so wide a gap too narrow, by a few tenths of an eV or, in the widest, by over 2 eV, so levels may lie further from one edge or both than is given, and one just inside the true gap may be missed."], "on_the_method": {"known_error": "Twenty donors' levels were 0.13 eV from measured ones on average, but the eight deeper than 0.1 eV were 0.3 off and the worst 1.2."}}, "run_times": {"this_property": ["Our DFT code, r²SCAN single point (10 atoms, 48 k-points): 5 s on 4 vCPUs (AMD EPYC).", "Our DFT code, HSE06 single point with band energies (10 atoms, 54 k-points, bands at 2 k-points): 95 s on 16 vCPUs (AMD EPYC).", "Our DFT code, r²SCAN single point with band energies (10 atoms, 108 k-points, bands at 4 k-points): 15 s on 4 vCPUs (AMD EPYC).", "Our DFT code, r²SCAN DFPT Γ-point phonons, permittivity and Born charges with their ground state (10 atoms, 48 k-points, further k-points of its own for the field's response): 38 s on 16 vCPUs (AMD EPYC).", "pydefect, finite-size charge corrections, 11 runs: 2 to 4 s each on 4 vCPUs, summing to 27 s.", "Its runs, timed or not, include those on the perfect crystal, and the semilocal search for the defect's structures."]}}